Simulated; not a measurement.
{"formula": "Sr3CeTi4O12", "space_group": "Pm", "property": "orbital make-up of the electronic states", "method": {"name": "r²SCAN+U (U = 1 eV on Ce and 1.4 eV on Ti), with Löwdin's projections of the states", "program": "dft", "known_error": "We haven't tested it with a U on an f shell, and without a U another choice of orbitals often changes a share by 10 to 60% of itself, and typically moves a centre by 0.1 eV, or by 0.3 for an early metal's d and 0.7 for a metal's p."}, "notes": ["The DFT code projects the states on free atoms' orbitals, made orthogonal by Löwdin's method, and our own script averages over energy, so counts and shares are approximate.", "A shell's centre is the mean energy of the middle 80% of its filled states, over all its element's atoms, and its marks are the means around their 10% and 90% points. Its count includes its share of the bonds, so a formally empty shell has one too.", "What a shell has below the lowest energy that is counted, as in the 2s bands of N, O and F, is left out, so its count can be short.", "Energies are from the Fermi level, and states are counted down to −12 eV. A shell may have gaps between its marks, so its centre is a mean and needn't be a level. Weight in a distant band can pull a mark far out, and the centre too.", "The U lowers the filled states of the shell that it acts on and raises the empty ones, so these figures depend on its size.", "Densities of states are of both spins, and are converged to about 5%, except beside narrow peaks and in dips. Those at the Fermi level are averaged over about 0.1 eV, so beside a steep edge they take in its tail.", "The rest of the states lies in shells that aren't named, such as most elements' outer s, or in no orbital, as between the atoms. Most metals' empty p shells aren't projected on, so their neighbours' counts and shares take in part of that weight.", "The empty d shell of Sr is projected on for the shares, and not for the counts.", "The d shells of Sr and Ce are wide enough to take in part of the neighbours' states, so their weight in the filled states and at the Fermi level can be too high.", "These states are calculated without spin–orbit coupling, which would split Ce 4f.", "The remaining notes are on the crystal's structure and ground state.", "r²SCAN+U can choose the wrong magnetic order, or give one to a crystal that really has none."], "caution": "The crystal's structure or ground state is in some doubt; see the notes after the results.", "structure": {"cell": {"a": 5.538, "b": 7.794, "c": 5.551, "beta": 89.47}, "sites": [["Sr", "1a", 0, 0, 0], ["Sr", "1a", 0.4993, 0, 0.4951], ["Sr", "1b", 0.5072, 0.5, 0.5024], ["Ce", "1b", 0.0129, 0.5, 0.0038], ["Ti", "2c", 0.0039, 0.2491, 0.4997], ["Ti", "2c", 0.5036, 0.2493, 0.0012], ["O", "1a", -0.0195, 0, 0.5384], ["O", "1a", 0.5266, 0, 0.9598], ["O", "1b", 0.0262, 0.5, 0.4489], ["O", "1b", 0.4704, 0.5, 0.0397], ["O", "2c", 0.2455, 0.222, 0.2424], ["O", "2c", 0.2568, 0.2648, 0.7469], ["O", "2c", 0.7483, 0.2461, 0.2555], ["O", "2c", 0.767, 0.2895, 0.7637]], "relaxed_in": "r²SCAN+U (U = 1 eV on Ce and 1.4 eV on Ti)", "starting_structure": "a guess, made by putting other elements into another crystal's structure, and relaxing or resizing it with learned potentials"}, "values": {"filled_shells": {"Ce 5d": {"electrons_per_atom": 1.1, "centre_eV": -5.87, "lower_mark_eV": -7.2, "upper_mark_eV": -4.1}, "Ce 4f": {"electrons_per_atom": 1.2, "centre_eV": -1.67, "lower_mark_eV": -4.6, "upper_mark_eV": -1.4}, "Ti 3d": {"electrons_per_atom": 2.0, "centre_eV": -5.92, "lower_mark_eV": -7.2, "upper_mark_eV": -1.7}, "O 2p": {"electrons_per_atom": 5.0, "centre_eV": -5.31, "lower_mark_eV": -7.0, "upper_mark_eV": -3.7}}, "states_at_the_fermi_level_per_eV_per_atom": 0.15, "mean_states_per_eV_per_atom_in_ranges_from_the_fermi_level": {"−1.5 to 0 eV": 0.067, "−0.3 to 0 eV": 0.13, "0 to 0.3 eV": 0.24, "0 to 1.5 eV": 0.76}, "shares_at_the_fermi_level_percent": {"Ti 3d": 89, "O 2p": 7, "Sr 4d": 2, "Ce 5d": 1, "Ce 4f": 1, "the rest": 1}, "states_at_the_fermi_level_per_eV_per_atom_of_its_element": {"Sr 4d": 0.016, "Ce 5d": 0.029, "Ce 4f": 0.028, "Ti 3d": 0.67, "O 2p": 0.017}}, "ground_state": {"method": "r²SCAN+U", "program": "dft", "energy_above_hull_meV_per_atom": 0, "magnetic_order": "ferrimagnetic"}, "notes_on_the_results": {"notes": ["Within 1.5 eV of the Fermi level the density of states, per eV and atom and averaged over about 0.1 eV, is highest (1.68) at the upper end of that range. Unaveraged, it is under 0.002, as in a gap or a very light band, from about −1.38 to −0.53 eV.", "The remaining notes are on the crystal's structure and ground state.", "The electrons with a U may settle in several states, and this is the lowest that a search found in this cell. An order of f orbitals can distort a crystal far more here than it really does.", "The ground state's Fermi level lies about 0.5 eV above a gap of about 0.9 eV, with 1 electron between them for every 20 atoms.", "The crystal comes out as a metal with its U, which suits insulators: a U favours moments, and an order of charges or orbitals that would open a gap can be missed."]}, "run_times": {"this_property": ["r²SCAN+U single point with density of states, 2 runs (20 atoms, 245 k-points, 1,296-point k-mesh for the density of states, spin-polarised): 9.3 to 12 min each on 16 vCPUs (Intel Xeon).", "Of these, the runs added for the analysis of the shells (methods run: r²SCAN+U) used 2.5 vCPU-hours.", "Of these, the runs added for the analysis of the Fermi level (methods run: r²SCAN+U) used 3.2 vCPU-hours.", "A calculation may also rest on runs that weren't added for it."]}}